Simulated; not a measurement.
{"series": "Adatoms on one layer of pseudomorphic Au on W(110)", "what_changes": "the adatom", "about": "These values are gathered from the members' own records, and the series may have further members that aren't given here. A pair of members is compared in the methods that have both. The methods disagree on it if two put it in opposite orders, each by more than any stated margin, and it's otherwise too close to tell if one is within that margin. Signs are counted likewise. A percentage is null where the mean size is within the margin. Agreement between methods doesn't show that they're right.", "quantities": [{"quantity": "barrier for hopping, in the easiest direction, in eV", "methods_and_checks": ["Plane-wave PAW in the DFT code. Sites and paths were searched on a learned potential that was corrected to each member's first method, and were converged in every semilocal one, while any hybrid's values are single points. A barrier for hopping is the highest saddle on the lowest route that was found from the adatom's lowest site to a copy of it, less that site's energy. On flat faces, mostly of metals, r²SCAN+rVV10's barriers have a median error of 26% against 87 measurements, which misses our mark of 20%. No strained, capped, alloyed or partly covered metal was among them."], "members": [{"member": "Cu", "r²SCAN+rVV10": 0.348, "PBEsol": 0.361, "RPBE": 0.263}, {"member": "Mo", "r²SCAN+rVV10": 0.312, "PBEsol": 0.434, "RPBE": 0.294}, {"member": "Ru", "r²SCAN+rVV10": 0.45, "PBEsol": 0.529, "RPBE": 0.393}, {"member": "W", "note": "Its own record lists a doubt, and the adatom is only metastable on the surface. A rearranged structure has an adsorption energy of -7.30 eV in r²SCAN+rVV10.", "r²SCAN+rVV10": 0.527, "PBEsol": 0.684, "RPBE": 0.476}, {"member": "Au", "r²SCAN+rVV10": 0.3, "PBEsol": 0.326, "RPBE": 0.211}], "agreement": {"margin": 0.02, "all methods": {"on_each_member's_sign": {"agree": 5, "disagree": 0}, "on_each_pair's_order": {"agree": 8, "disagree": 1, "too_close_to_tell": 1}}, "PBEsol against r²SCAN+rVV10": {"on_each_member's_sign": {"agree": 5, "disagree": 0}, "on_each_pair's_order": {"agree": 8, "disagree": 1, "too_close_to_tell": 1}, "mean_difference": 0.0794, "mean_absolute_difference_as_percent_of_the_mean_size": 20.5, "mean_absolute_difference_in_changes_between_members_as_percent_of_their_mean_size": 64.9}, "RPBE against r²SCAN+rVV10": {"on_each_member's_sign": {"agree": 5, "disagree": 0}, "on_each_pair's_order": {"agree": 8, "disagree": 1, "too_close_to_tell": 1}, "mean_difference": -0.06, "mean_absolute_difference_as_percent_of_the_mean_size": 15.5, "mean_absolute_difference_in_changes_between_members_as_percent_of_their_mean_size": 29.7}}}, {"quantity": "barrier for exchange with a surface atom, in eV", "methods_and_checks": ["Plane-wave PAW in the DFT code. Sites and paths were searched on a learned potential that was corrected to each member's first method, and were converged in every semilocal one, while any hybrid's values are single points. In an exchange the adatom takes a surface atom's place, and that atom becomes the adatom. On flat faces, mostly of metals, r²SCAN+rVV10's barriers have a median error of 26% against 87 measurements, which misses our mark of 20%. No strained, capped, alloyed or partly covered metal was among them."], "members": [{"member": "Cu", "r²SCAN+rVV10": 0.651, "PBEsol": 0.829, "RPBE": 0.399}, {"member": "Mo", "r²SCAN+rVV10": 0.597, "PBEsol": 0.616, "RPBE": 0.282}, {"member": "Ru", "r²SCAN+rVV10": 0.597, "PBEsol": 0.687, "RPBE": 0.3}, {"member": "W", "note": "Its own record lists a doubt, and the adatom is only metastable on the surface. A rearranged structure has an adsorption energy of -7.30 eV in r²SCAN+rVV10.", "r²SCAN+rVV10": 0.291, "PBEsol": 0.28, "RPBE": 0.135}, {"member": "Au", "r²SCAN+rVV10": 0.733, "PBEsol": 0.898, "RPBE": 0.467}], "agreement": {"margin": 0.02, "all methods": {"on_each_member's_sign": {"agree": 5, "disagree": 0}, "on_each_pair's_order": {"agree": 9, "disagree": 0, "too_close_to_tell": 1}}, "PBEsol against r²SCAN+rVV10": {"on_each_member's_sign": {"agree": 5, "disagree": 0}, "on_each_pair's_order": {"agree": 9, "disagree": 0, "too_close_to_tell": 1}, "mean_difference": 0.0882, "mean_absolute_difference_as_percent_of_the_mean_size": 16.1, "mean_absolute_difference_in_changes_between_members_as_percent_of_their_mean_size": 55.9}, "RPBE against r²SCAN+rVV10": {"on_each_member's_sign": {"agree": 5, "disagree": 0}, "on_each_pair's_order": {"agree": 9, "disagree": 0, "too_close_to_tell": 1}, "mean_difference": -0.257, "mean_absolute_difference_as_percent_of_the_mean_size": 44.8, "mean_absolute_difference_in_changes_between_members_as_percent_of_their_mean_size": 38.7}}}, {"quantity": "adsorption energy, in eV", "methods_and_checks": ["Plane-wave PAW in the DFT code. Sites and paths were searched on a learned potential that was corrected to each member's first method, and were converged in every semilocal one, while any hybrid's values are single points. An adsorption energy is from the clean slab and the free atom, and is negative where the atom binds. Against 26 measured adsorption energies of metal atoms, nearly all on metals, r²SCAN+rVV10's median error is 26% (0.53 eV; always guessing the measured median gives 15%), and it binds too strongly in 21. That misses our mark of 10%."], "members": [{"member": "Cu", "r²SCAN+rVV10": -3.292, "PBEsol": -3.226, "RPBE": -2.337}, {"member": "Mo", "r²SCAN+rVV10": -2.747, "PBEsol": -3.154, "RPBE": -2.151}, {"member": "Ru", "r²SCAN+rVV10": -3.616, "PBEsol": -4.11, "RPBE": -2.806}, {"member": "W", "note": "Its own record lists a doubt, and the adatom is only metastable on the surface. A rearranged structure has an adsorption energy of -7.30 eV in r²SCAN+rVV10.", "r²SCAN+rVV10": -3.494, "PBEsol": -4.057, "RPBE": -2.839}, {"member": "Au", "r²SCAN+rVV10": -3.308, "PBEsol": -3.182, "RPBE": -2.207}], "agreement": {"margin": 0.02, "all methods": {"on_each_member's_sign": {"agree": 5, "disagree": 0}, "on_each_pair's_order": {"agree": 8, "disagree": 1, "too_close_to_tell": 1}}, "PBEsol against r²SCAN+rVV10": {"on_each_member's_sign": {"agree": 5, "disagree": 0}, "on_each_pair's_order": {"agree": 9, "disagree": 0, "too_close_to_tell": 1}, "mean_difference": -0.254, "mean_absolute_difference_as_percent_of_the_mean_size": 10.1, "mean_absolute_difference_in_changes_between_members_as_percent_of_their_mean_size": 99.9}, "RPBE against r²SCAN+rVV10": {"on_each_member's_sign": {"agree": 5, "disagree": 0}, "on_each_pair's_order": {"agree": 8, "disagree": 1, "too_close_to_tell": 1}, "mean_difference": 0.823, "mean_absolute_difference_as_percent_of_the_mean_size": 25.0, "mean_absolute_difference_in_changes_between_members_as_percent_of_their_mean_size": 67.5}}}]}